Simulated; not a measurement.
{"formula": "TiF4", "space_group": "Pnma", "property": "point defect", "of": {"defect": "Ni on Ti's site", "site_is_one_of": [["Ti", "4c", 0.0732, 0.25, 0.1434], ["Ti", "4c", 0.0983, 0.25, 0.5522], ["Ti", "4c", 0.2366, 0.25, 0.297]]}, "method": {"name": "r²SCAN+rVV10 supercell at one k-point, searched from several starting structures in PBEsol, corrected for its size, and set against HSE06's band edges", "program": "VASP 6.6.1, with our DFT code for the band edges and the permittivity, and pydefect 0.10.1 for the correction", "known_error": "Twenty-nine levels of Ti to Cu, nearly all in tetrahedral semiconductors, were 0.2 eV from measured ones on average, but both in gaps of over 3.5 eV were 0.8 too high; formation energies were 0.5 eV off for Schottky and Frenkel pairs, nearly all in halides, and a like calculation of neutral oxygen vacancies was 0.8 eV off."}, "notes": ["Charges from +2 to −4 were calculated, in a supercell of 180 atoms whose images lie 9.4 Å apart. There, at one mean-value k-point, away from Γ, VASP relaxed 37 defect structures with PBEsol, and then, with r²SCAN+rVV10, the best at each charge that the defect held. A relaxation stops, often at its first step in the second functional, once it is predicted to gain under 4 meV more in the first or 8 meV in the second, and that gain is counted. One that runs out of steps may have up to 50 meV left. The size correction (after Kumagai and Oba) uses a static permittivity of 5 to 22 by axis.", "Only the nearest neighbours are listed, so longer bonds may be left out.", "The remaining notes are on the crystal's structure and ground state.", "A real form can lie above another if it is made at high pressure or temperature. DFT can also misrank two forms, as r²SCAN puts rutile above anatase, and hcp Co above bcc.", "The gap of a halide in r²SCAN+rVV10 is typically 25 to 35% too narrow, by our tests."], "caution": "Some of these results are doubtful; see the notes after them.", "values": {"stable_charges": null, "transition_levels": null, "formation_energy_with_fermi_level_at_valence_band_top_eV": null, "formation_energy_with_fermi_level_in_mid_gap_eV": null}, "structure": {"cell": {"a": 22.131, "b": 3.859, "c": 9.401}, "sites": [["Ti", "4c", 0.0732, 0.25, 0.1434], ["Ti", "4c", 0.0983, 0.25, 0.5522], ["Ti", "4c", 0.2366, 0.25, 0.297], ["F", "4c", 0.0242, 0.25, 0.6169], ["F", "4c", 0.0694, 0.25, 0.3549], ["F", "4c", 0.0895, 0.25, 0.9633], ["F", "4c", 0.1386, 0.25, 0.7114], ["F", "4c", 0.1606, 0.25, 0.1847], ["F", "4c", 0.1769, 0.25, 0.4511], ["F", "4c", 0.2715, 0.25, 0.7992], ["F", "4c", 0.2753, 0.25, 0.1348], ["F", "4c", 0.296, 0.25, 0.4189], ["F", "4c", 0.3997, 0.25, 0.0345], ["F", "4c", 0.4218, 0.25, 0.6605], ["F", "4c", 0.4943, 0.25, 0.365]], "relaxed_in": "r²SCAN+rVV10", "starting_structure": "a calculated one from the Materials Project"}, "ground_state": {"method": "r²SCAN+rVV10", "program": "our DFT code", "energy_above_hull_meV_per_atom": 9, "magnetic_order": "none"}, "notes_on_the_results": {"notes": ["The band edges are HSE06's, by our DFT code, 6.5 eV apart. Aligned by the mean electrostatic potential, HSE06's valence-band top lies 1.03 eV below r²SCAN+rVV10's, and its conduction-band bottom 0.65 eV above r²SCAN+rVV10's, whose gap is 4.78 eV with the supercell's settings. Unless it is said below, a deep level stays put while those edges move, so its depth changes by that edge's shift.", "The defect's levels aren't settled, since at a charge of +1, −1, −2, −3 and −4 a run didn't finish or didn't settle.", "The study goes on without counting those runs of the defect, so none of the numbers below is settled. That leaves no calculated state at a charge of +1, −2, −3 and −4, though one there may be stable. It may lie far lower, so any formation energy below may be far too high, and any charge beyond those that were calculated is a guess. As the Fermi level rises through the gap, the defect's charge goes from 0 to −1. (0/−1) lies 3.04 eV above the valence-band top and 3.42 eV below the conduction-band bottom.", "At a charge of −1, with one unpaired electron and 81% of the atoms' spin on one Ni, it has 6 F at 1.74 to 2.03 Å, where Ti had 6 F at 1.73 to 1.99 Å. At a charge of 0, it has 6 F at 1.72 to 1.85 Å, where Ti had 6 F at 1.73 to 1.99 Å.", "Formation energy, not settled: 1.63 eV with the Fermi level in mid-gap (1.82 eV at the valence-band top and −1.60 eV at the conduction-band bottom), under the conditions of growth that favour the defect most, with chemical potentials, counted from the elements at 0 K, of −5.02 eV for Ni and −13.87 eV for Ti, in equilibrium with F₂ gas at 1000 K and 1 bar and solid NiTiF₆ from our own calculations. Where the energy is below zero, the defect would form until it had moved the Fermi level.", "At a charge of 0 the defect can capture an electron from the conduction-band bottom, which frees 3.42 eV. Its luminescence isn't settled, since its levels aren't, so these numbers are only for information. The atoms then move, by 2.9 amu^½ Å in mass-weighted distance, and give 1.63 eV to phonons, so the emission peaks at 1.79 eV. Of that relaxation, 0.37 eV is the correction for the cell's size, mostly for the ions' polarisation beyond it. The motion and its forces are only those within the cell. By the forces that set off that motion, the phonons' mean energy is 67 meV, and so the Huang–Rhys factor is 24. That makes the band 0.78 eV wide at half its height in the cold, and 0.84 eV at 300 K. The two states' parabolas cross 0.49 eV up, which is the classical barrier to capture without light. Any error in HSE06's gap passes into these energies.", "At a charge of +2, +1, 0, −1, −2, −3 and −4 at least one starting structure didn't settle, or rearranged the whole cell, and is left out. It didn't settle on every site, so a lower one may have been missed. Where Ni has a partly filled d or f shell, its levels are less sure, since r²SCAN misplaces such a shell. The spin isn't settled, since with three unpaired electrons the charge of −1 lies only about 0.05 eV higher than with one.", "The remaining notes are on the crystal's structure and ground state.", "The crystal lies 9 meV per atom above another structure of this formula, one from our own calculations in space group P-42_1m."]}, "run_times": {"this_property": ["Our DFT code, r²SCAN single point (60 atoms, 12 k-points): 35 s on 4 vCPUs (AMD EPYC).", "Our DFT code, r²SCAN single point (60 atoms, 48 k-points): 28 s on 16 vCPUs (AMD EPYC).", "Our DFT code, r²SCAN single point with band energies, 3 runs (60 atoms, 12 k-points): from 11 s (bands at 6 k-points) to 40 s (bands at 49 k-points) on 16 vCPUs (AMD EPYC), summing to 65 s.", "Our DFT code, HSE06 single point with band energies (60 atoms, 10 k-points, bands at 1 k-point): 3.5 min on 32 vCPUs (AMD EPYC).", "Our DFT code, r²SCAN single point with band energies (60 atoms, 24 k-points, bands at 4 k-points): 15 s on 16 vCPUs (AMD EPYC).", "Our DFT code, r²SCAN DFPT Γ-point phonons, permittivity and Born charges with their ground state (60 atoms, 12 k-points, further k-points of its own for the field's response): 4.1 min on 16 vCPUs (AMD EPYC).", "pydefect, finite-size charge corrections, 20 runs: 3 to 7 s each on 4 vCPUs, summing to 96 s.", "Its runs, timed or not, include those on the perfect crystal, and any on an element, but not those behind its hull of competing phases."]}}